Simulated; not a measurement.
{"formula": "InBi", "space_group": "Immm", "property": "band gap", "method": {"name": "HSE06, without phonons or spin–orbit coupling, but for the values that name the coupling", "program": "dft", "known_error": "In our tests HSE06 closed several narrow gaps, of up to 0.3 eV, and an optical one of 0.75 eV. A zero can also be false where the real crystal has a lower symmetry."}, "caution": "The crystal's structure or ground state is in some doubt; see the notes after the results.", "values": {"band_gap_eV": 0.0, "band_gap_with_spin_orbit_eV": 0.0}, "structure": {"cell": {"a": 3.355, "b": 5.623, "c": 6.215}, "sites": [["In", "2a", 0, 0, 0], ["Bi", "2c", 0.5, 0.5, 0]], "relaxed_in": "r²SCAN+rVV10", "starting_structure": "a calculated one from the Alexandria database"}, "ground_state": {"method": "r²SCAN+rVV10", "program": "dft", "energy_above_hull_meV_per_atom": 35, "band_gap_eV": 0.0, "band_gap_with_spin_orbit_eV": 0.0, "magnetic_order": "none"}, "notes_on_the_results": {"notes": ["When HSE06 is made self-consistent with spin–orbit coupling, there is still no gap.", "The remaining notes are on the crystal's structure and ground state.", "The crystal lies 35 meV per atom above another structure of this formula, one from the Materials Project in space group F-43m.", "Another structure of this formula, a measured one (COD 9008957) in space group P4/nmm, lies 22 meV per atom below the crystal."]}, "run_times": {"this_property": ["HSE06 single point with band energies (2 atoms, 375 k-points, bands at 9 k-points): 12 s on 16 vCPUs (AMD EPYC).", "r²SCAN+SOC single point with band energies (2 atoms, 500 k-points, with a search for the band edges over many further k-points): 13 s on 4 vCPUs (AMD EPYC).", "HSE06+SOC single point with band energies (2 atoms, 375 k-points, bands at 3 k-points): 45 s on 16 vCPUs (AMD EPYC).", "r²SCAN single point, 2 runs (2 atoms): 5 s (160 k-points) and 15 s (3,600 k-points) on 4 vCPUs (AMD EPYC).", "r²SCAN single point with band energies (2 atoms, 768 k-points, bands at 549 k-points): 11 s on 4 vCPUs (AMD EPYC).", "Together these used 18 vCPU-minutes."]}}